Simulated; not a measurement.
{"formula": "SrMg2Al2", "space_group": "I4/mmm", "property": "Bader charges", "method": {"name": "r²SCAN, with Bader's analysis of the density", "program": "our DFT code", "known_error": "In our tests on over 100 crystals, our DFT code's and VASP's mean charges of an element differed by 0.01 e in the median, and by about 0.3 e at most, in perchlorates, where our DFT code's match a calculation with all the electrons."}, "notes": ["A Bader charge is not an oxidation state: in a salt it's usually smaller, and in an alloy it also counts how the atoms share the space.", "Our own script averages the atoms' charges, and gives any maximum of the density on a bond between two like atoms of a non-metal or metalloid to those atoms.", "Electrons between the atoms, as in an electride, count as an atom's unless the density has a maximum there."], "values": {"mean_charges_e": {"Sr": 1.34, "Mg": 1.3, "Al": -1.98}, "mean_basin_volumes_Å3": {"Sr": 21.6, "Mg": 9.7, "Al": 43.9}}, "structure": {"cell": {"a": 4.617, "c": 12.09}, "sites": [["Sr", "2a", 0, 0, 0], ["Mg", "4d", 0, 0.5, 0.25], ["Al", "4e", 0, 0, 0.3931]], "relaxed_in": "r²SCAN", "starting_structure": "a calculated one from the Open Quantum Materials Database"}, "ground_state": {"method": "r²SCAN", "program": "our DFT code", "energy_above_hull_meV_per_atom": 30, "magnetic_order": "none"}, "run_times": {"this_property": ["Our DFT code, r²SCAN single point with Bader charges (5 atoms, 800 k-points): 10 s on 4 vCPUs (AMD EPYC)."]}}